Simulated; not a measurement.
{"formula": "CaCuSb2", "space_group": "P4/nmm", "property": "orbital make-up of the electronic states", "method": {"name": "r²SCAN, with Löwdin's projections of the states", "program": "our DFT code", "known_error": "In our tests on 61 crystals, our DFT code and VASP agreed within 0.05 eV on a centre and 1 point on a share nine times in ten, but another choice of orbitals often changes a share by 10 to 60% of itself, and typically moves a centre by 0.1 eV, or by 0.3 for an early metal's d and 0.7 for a metal's p."}, "notes": ["Our DFT code projects the states on free atoms' orbitals, made orthogonal by Löwdin's method, and our own script averages over energy, so counts and shares are approximate.", "A shell's centre is the mean energy of the middle 80% of its filled states, over all its element's atoms, and its marks are the means around their 10% and 90% points. Its count includes its share of the bonds, so a formally empty shell has one too.", "Energies are from the Fermi level, and states are counted down to −12 eV, or −17 for Sb 5s and Sb 5p. A shell may have gaps between its marks, so its centre is a mean and needn't be a level. Weight in a distant band can pull a mark far out, and the centre too.", "Densities of states are of both spins, and are converged to about 5%, except beside narrow peaks and in dips. Those at the Fermi level are averaged over about 0.1 eV, so beside a steep edge they take in its tail.", "The rest of the states lies in shells that aren't named, such as most elements' outer s, or in no orbital, as between the atoms. Most metals' empty p shells aren't projected on, so their neighbours' counts and shares take in part of that weight.", "The empty d shell of Ca is projected on for the shares, and not for the counts.", "The d shell of Ca is wide enough to take in part of the neighbours' states, so its weight at the Fermi level can be too high.", "These states are calculated without spin–orbit coupling, which would split Sb 5p."], "structure": {"origin_choice": 2, "cell": {"a": 4.352, "c": 10.141}, "sites": [["Ca", "2c", 0.25, 0.25, 0.2455], ["Cu", "2a", 0.75, 0.25, 0], ["Sb", "2b", 0.75, 0.25, 0.5], ["Sb", "2c", 0.25, 0.25, 0.8571]], "relaxed_in": "r²SCAN", "starting_structure": "a calculated one from the Alexandria database"}, "values": {"filled_shells": {"Cu 3d": {"electrons_per_atom": 9.8, "centre_eV": -3.18, "lower_mark_eV": -4.0, "upper_mark_eV": -2.1}, "Sb 5s": {"electrons_per_atom": 1.8, "centre_eV": -9.25, "lower_mark_eV": -10.9, "upper_mark_eV": -4.3}, "Sb 5p": {"electrons_per_atom": 4.0, "centre_eV": -2.66, "lower_mark_eV": -5.5, "upper_mark_eV": -0.5}}, "states_at_the_fermi_level_per_eV_per_atom": 0.4, "mean_states_per_eV_per_atom_in_ranges_from_the_fermi_level": {"−1.5 to 0 eV": 0.55, "−0.3 to 0 eV": 0.49, "0 to 0.3 eV": 0.38, "0 to 1.5 eV": 0.25}, "shares_at_the_fermi_level_percent": {"Sb 5p": 65, "Ca 3d": 17, "Cu 3d": 10, "Sb 5s": 3, "the rest": 5}, "states_at_the_fermi_level_per_eV_per_atom_of_its_element": {"Ca 3d": 0.26, "Cu 3d": 0.16, "Sb 5s": 0.022, "Sb 5p": 0.52}}, "ground_state": {"method": "r²SCAN", "program": "our DFT code", "energy_above_hull_meV_per_atom": 44, "magnetic_order": "none"}, "notes_on_the_results": {"notes": ["Within 1.5 eV of the Fermi level the density of states, per eV and atom and averaged over about 0.1 eV, is highest (0.64) at −1.20 eV. Within 1.5 eV of the Fermi level it is lowest (0.11) at +1.15 eV."]}, "run_times": {"this_property": ["Our DFT code, r²SCAN single point with density of states, 2 runs (8 atoms, 256 k-points, 1,575-point k-mesh for the density of states): 14 to 15 s each on 16 vCPUs (AMD EPYC).", "Of these, the runs added for the analysis of the shells (methods run: r²SCAN) used 3.7 vCPU-minutes.", "Of these, the runs added for the analysis of the Fermi level (methods run: r²SCAN) used 4.0 vCPU-minutes.", "A calculation may also rest on runs that weren't added for it."]}}